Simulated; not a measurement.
{"formula": "HgMoO4", "space_group": "C2/c", "property": "Bader charges", "method": {"name": "r²SCAN, with Bader's analysis of the density", "program": "our DFT code", "known_error": "In our tests on over 100 crystals, our DFT code's and VASP's mean charges of an element differed by 0.01 e in the median, and by about 0.3 e at most, in perchlorates, where our DFT code's match a calculation with all the electrons."}, "notes": ["Sites are numbered by element in the order of the structure's list, and are given only where an element's atoms differ by 0.05 e or more.", "A Bader charge is not an oxidation state: in a salt it's usually smaller, and in an alloy it also counts how the atoms share the space.", "Our own script averages the atoms' charges, and gives any maximum of the density on a bond between two like atoms of a non-metal or metalloid to those atoms.", "The values leave out spin–orbit coupling.", "The remaining notes are on the crystal's structure and ground state.", "The gap in r²SCAN is typically 20 to 30% too narrow, by our tests."], "structure": {"cell": {"a": 11.279, "b": 6.135, "c": 5.139, "beta": 111.58}, "sites": [["Hg", "4c", 0.25, 0.25, 0], ["Mo", "4e", 0, 0.1911, 0.25], ["O", "8f", 0.0984, 0.0898, 0.0345], ["O", "8f", 0.113, 0.3633, 0.4706]], "relaxed_in": "r²SCAN", "starting_structure": "a measured one from the Crystallography Open Database"}, "values": {"mean_charges_e": {"Hg": 1.18, "Mo": 2.79, "O": -0.99}, "charges_of_unlike_sites_e": {"O1": -1.08, "O2": -0.9}, "mean_basin_volumes_Å3": {"Hg": 19.5, "Mo": 9.2, "O": 13.5}}, "ground_state": {"method": "r²SCAN", "program": "our DFT code", "energy_above_hull_meV_per_atom": 0, "magnetic_order": "none"}, "run_times": {"this_property": ["Our DFT code, r²SCAN single point with Bader charges (12 atoms, 240 k-points): 21 s on 4 vCPUs (AMD EPYC)."]}}